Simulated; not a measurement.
{"formula": "CsNpI4", "space_group": "C2/c", "property": "relaxed structure and formation energy", "method": {"name": "r²SCAN+U (U = 1 eV on Np)", "program": "dft", "known_error": "On 18 oxides and halides of Np and Pu in our tests, each left out of the fit of its elements' energies, it missed measured formation enthalpies by 0.04 eV per atom on average, but, partly against estimated enthalpies, it put some halides 0.05 to 0.27 too low."}, "notes": ["A learned potential took the relaxation's first steps, and DFT finished it. No distortion of lower symmetry was looked for, except any that an order of spins or orbitals brings, so the crystal may be unstable against one.", "The values with spin–orbit coupling rest on a further run, with no atom moved and the spins started along c. All the others leave it out.", "The hull is built from a list of measured and predicted phases of these elements, in the same method. Most of those were relaxed by a learned potential and then loosely by DFT, which in a few left the potential's cell as it was.", "The energies of the metals with a U, and of O₂, F₂ and Cl₂, each have a shift that is fitted to measured formation enthalpies.", "In our tests on halides, partly against estimated enthalpies, the method favoured trivalent Np too much, by up to 0.25 eV per atom, which bears on the energy above the hull.", "A label such as I1 counts that element's sites, in the structure's order.", "The formation energy is relative to bcc Cs, Np's fitted energy and solid I₂.", "Our list of phases has no other structure of this formula, so none was compared.", "The moments on neptunium are the spins alone, without the orbital moment, which opposes the spin and is usually as large or larger. The real moments on neptunium, and their order, may be quite different, or they may vanish.", "Neptunium has no stable isotope, so this crystal is radioactive.", "The formation energy isn't corrected for spin–orbit coupling.", "In our tests on NpO₂ and PuO₂, the gap in r²SCAN+U was 0.9 to 1.4 eV too narrow (against the measured gaps in McCleskey et al., J. Appl. Phys. 113, 013515, 2013).", "r²SCAN+U can choose the wrong magnetic order, or give one to a crystal that really has none."], "caution": "Some of these results are doubtful; see the notes after them.", "values": {"formation_energy_eV_per_atom": -1.556, "energy_above_hull_meV_per_atom": 34, "band_gap_eV": 2.47, "gap_is_direct": true, "least_direct_gap_eV": 2.47, "density_g_per_cm3": 4.57, "volume_Å3_per_atom": 53.2, "magnetic_order": "ferromagnetic", "kind_of_order_is_decided_in_this_method": false, "net_moment_μB_per_formula_unit": 4.0, "band_gap_with_spin_orbit_eV": 2.4, "dimensions_of_bonding": 3, "is_polar": false, "nearest_neighbours_Å": {"Np–I": 3.03, "Cs–I": 3.78}, "neighbours": {"Cs": "8 I at 3.78 to 4.39 Å", "Np": "6 I (2 at 3.03, 2 at 3.17 and 2 at 3.27 Å) [NpI₆ octahedron, angles 82 to 104°]", "I1": "1 Np at 3.03 Å and 2 Cs at 3.78 and 3.92 Å", "I2": "2 Np at 3.17 and 3.27 Å (98° apart) and 2 Cs at 4.01 and 4.39 Å"}, "lowest_mixture_of_other_formulas": [{"formula": "Cs2NpI5", "space_group": "Pnma", "share_of_atoms": 0.667, "formation_energy_eV_per_atom": -1.659, "structure_is_by_analogy": true}, {"formula": "NpI3", "space_group": "Cmcm", "share_of_atoms": 0.333, "formation_energy_eV_per_atom": -1.453, "structure_is_from": "the Materials Project"}], "energy_above_that_mixture_meV_per_atom": 34}, "structure": {"cell": {"a": 11.25, "b": 17.028, "c": 7.996, "beta": 123.54}, "sites": [["Cs", "4e", 0, 0.1351, 0.25], ["Np", "4e", 0, 0.5814, 0.25], ["I", "8f", 0.1571, 0.2921, 0.6789], ["I", "8f", 0.2054, 0.4567, 0.2142]], "relaxed_in": "r²SCAN+U (U = 1 eV on Np)", "before_relaxation": {"source": "a calculated one from the Alexandria database", "space_group": "C2/c", "cell": {"a": 11.455, "b": 17.203, "c": 7.976, "beta": 122.73}, "sites": [["Cs", "4e", 0, 0.1466, 0.25], ["Np", "4e", 0, 0.5756, 0.25], ["I", "8f", 0.1586, 0.2983, 0.6895], ["I", "8f", 0.1963, 0.4535, 0.2107]]}}, "notes_on_the_results": {"notes": ["Another state ties with parallel spins, which are shown by convention.", "The lowest orders that were compared lie within 1 meV per magnetic atom of each other, so in this method the crystal would order only below about 10 K, if at all, unless other pairs of spins couple more strongly.", "Through its 6 I, Np shares edges with 2 Np. That count leaves out Cs.", "The magnetic order is undecided, since the lowest states are too close to rank with confidence.", "Occupations of the f shells' natural orbitals, out of 1 for each spin, with U = 1 eV on Np: Np, majority 1.00 × 4, 0.05, 0.03, 0.01 and minority 0.04, 0.03, 0.02, 0.01 × 3, 0.00. These 5f orbitals are found without spin–orbit coupling, which would mix them, so the real states are combinations of them.", "The electrons with a U may settle in several states, and this is the lowest that a search found in this cell.", "The band gap is direct, at Γ. Both edges of the gap belong to the majority spin."]}, "run_times": {"relaxation_and_ground_state": ["The learned potential PET-OMat, first guess at the structure, which DFT may not use (12 atoms): 11 s on 4 vCPUs (Intel Xeon).", "r²SCAN+U single point, 11 runs (spin-polarised): from 58 s (12 atoms, 12 k-points, light settings) to 16 min (12 atoms, 16 k-points) on 4 vCPUs (Intel Xeon), summing to 32 min.", "r²SCAN+U single point, 5 runs (24 atoms, spin-polarised, light settings): from 33 s (6 k-points) to 71 s (9 k-points) on 16 vCPUs (Intel Xeon), summing to 3.6 min.", "r²SCAN+U search for the lowest filling of the orbitals, 2 runs (12 atoms, 6 k-points, spin-polarised, light settings): 39 s to 19 min each on 4 vCPUs (Intel Xeon).", "r²SCAN+U relaxation, 4 runs (spin-polarised): from 97 s (12 atoms, 60 k-points, 2 steps) to 8.3 min (24 atoms, 40 k-points, 2 steps) on 16 vCPUs (Intel Xeon), summing to 22 min.", "r²SCAN+U single point with band energies, 3 runs (12 atoms, spin-polarised): from 31 s (12 k-points, bands at 18 k-points) to 2.9 min (80 k-points, bands at 61 k-points) on 16 vCPUs (Intel Xeon), summing to 5.3 min.", "r²SCAN+U+SOC single point with band energies (12 atoms, 12 k-points, bands at 18 k-points): 3.7 min on 16 vCPUs (AMD EPYC).", "Together these used 13 vCPU-hours."]}}